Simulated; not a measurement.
{"formula": "Li2MgPt2Si2", "space_group": "R-3m", "property": "electric field gradients and quadrupole couplings", "method": {"name": "r²SCAN", "program": "dft", "known_error": "These runs use's own PAW data, which differ from the ground state's."}, "notes": ["The gradients are for atoms at rest. Vzz is the tensor's principal value of largest size. A coupling is the size of eQVzz/h, for the isotope's tabulated quadrupole moment Q (Stone, IAEA, INDC(NDS)-0833, 2021).", "Spin–orbit coupling is left out, which can move the gradients at and beside Pt. In our tests it moved some heavy elements' by next to nothing, and Bi's in Bi₂Se₃ by over half.", "We haven't compared a gradient at Pt with measurement, so the known error doesn't cover it."], "caution": "Some of these results are doubtful; see the notes after them.", "values": {"sites": {"Li": {"Vzz_1e21_V_per_m2": -0.04}, "Mg": {"Vzz_1e21_V_per_m2": 0.78, "asymmetry": 0.0, "isotope": "25Mg", "quadrupole_coupling_size_MHz": 3.77, "highest_NQR_line_MHz": 1.13}, "Pt": {"Vzz_1e21_V_per_m2": 22.1, "asymmetry": 0.0, "Vzz_axis": "along c (towards a neighbouring Li)"}, "Si": {"Vzz_1e21_V_per_m2": 7.17, "asymmetry": 0.0}}}, "structure": {"cell": {"a": 4.179, "c": 20.975}, "sites": [["Li", "6c", 0, 0, 0.1374], ["Mg", "3a", 0, 0, 0], ["Pt", "6c", 0, 0, 0.2661], ["Si", "6c", 0, 0, 0.4065]], "relaxed_in": "r²SCAN", "starting_structure": "a calculated one from the Alexandria database"}, "ground_state": {"method": "r²SCAN", "program": "dft", "energy_above_hull_meV_per_atom": 11, "magnetic_order": "none"}, "notes_on_the_results": {"notes": ["By Löwdin's projections in the DFT code, Pt's d orbitals hold 9.16 electrons, and dxy + dx²−y² − (dxz + dyz)/2 − dz² is −0.12, with z along the axis of Vzz. These counts move charge from anions to cations, so they compare only between sites with like neighbours, and to about 0.03 electron. A positive imbalance makes Vzz more positive, but uneven p orbitals, which aren't counted, often outweigh it.", "The gradient at Pt is what is left of large parts that cancel.", "At Li, Mg and Si, a coarser mesh of k-points may change the gradient by up to a quarter, or by 0.04 × 10²¹ V/m² where it is small.", "At Li the asymmetry comes out as 0.00, and 7Li's coupling and highest NQR line as 0.036 and 0.018 MHz. Only Vzz is given as a value, and it shows only that the gradient is near zero, since in a metal so small a one may be mostly the k-mesh's noise."]}, "run_times": {"this_property": ["r²SCAN single point with electric field gradients (7 atoms, 4,000 k-points): 56 s on 4 vCPUs (Intel Xeon).", "r²SCAN single point with electric field gradients on a coarser k-mesh as a check (7 atoms, 2,025 k-points): 42 s on 4 vCPUs (Intel Xeon).", "r²SCAN single point (7 atoms, 864 k-points): 25 s on 4 vCPUs (Intel Xeon).", "Together these used 8.2 vCPU-minutes."]}}